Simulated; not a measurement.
{"formula": "Y8AsTe4S3", "space_group": "R-3m", "property": "Bader charges", "method": {"name": "r²SCAN+rVV10, with Bader's analysis of the density", "program": "our DFT code", "known_error": "In our tests on over 100 crystals, our DFT code's and VASP's mean charges of an element differed by 0.01 e in the median, and by about 0.3 e at most, in perchlorates, where our DFT code's match a calculation with all the electrons."}, "notes": ["A Bader charge is not an oxidation state: in a salt it's usually smaller, and in an alloy it also counts how the atoms share the space.", "Our own script averages the atoms' charges, and gives any maximum of the density on a bond between two like atoms of a non-metal or metalloid to those atoms.", "Electrons between the atoms, as in an electride, count as an atom's unless the density has a maximum there.", "The values leave out spin–orbit coupling."], "structure": {"cell": {"a": 8.182, "c": 20.911}, "sites": [["Y", "6c", 0, 0, 0.2654], ["Y", "18h", 0.1643, 0.8357, 0.5975], ["As", "3a", 0, 0, 0], ["Te", "3b", 0, 0, 0.5], ["Te", "9d", 0.5, 0, 0.5], ["S", "9e", 0.5, 0, 0]], "relaxed_in": "r²SCAN+rVV10", "starting_structure": "a calculated one from the Alexandria database"}, "values": {"mean_charges_e": {"Y": 1.67, "As": -2.11, "Te": -1.44, "S": -1.84}, "mean_basin_volumes_Å3": {"Y": 16.3, "As": 32.7, "Te": 39.2, "S": 28.1}}, "ground_state": {"method": "r²SCAN+rVV10", "program": "our DFT code", "energy_above_hull_meV_per_atom": 32, "magnetic_order": "none"}, "run_times": {"this_property": ["Our DFT code, r²SCAN+rVV10 single point with Bader charges (16 atoms, 8×8×8 k-mesh): 55 s on 16 vCPUs (Intel Xeon)."]}}